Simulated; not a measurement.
{"title": "Diffusion of Ir through TiSi₂, by Ti vacancies", "series": ["Guests in TiSi₂, on the Ti site", "Ir in silicides, on a metal's site"], "method": "Plane-wave PAW DFT in our DFT code, in a neutral periodic cell of the ideal crystal, of fixed size, at 0 K, with no zero-point energy or spin–orbit coupling. The learned potential PET-OMat-S 1.0 proposed starting structures, and gives none of the values. r²SCAN relaxed them with quicker settings: a 2×2×2 k-mesh, a smearing of 0.2 eV, coarser grids, larger cores for a host's late metals, and plane waves that fade out around 390 eV. r²SCAN's energies are single points at those structures, on a 6×6×5 mesh (interpolated from a coarser one) with that cutoff at 570 eV and a search for lower electronic and magnetic states, and are extrapolated from a smearing of 0.1 eV to none. PBEsol, RPBE and optB86b-vdW gave single points on the coarse mesh, with spin only where r²SCAN has moments and with those structures stretched to each one's own lattice, and take r²SCAN's correction for the mesh.", "search": "The potential found 16 forms and tried 102 paths between them. r²SCAN then made 29 relaxations, screened the saddles that could matter by single points, and made 24 climbing-image elastic bands, from bent starts. No saddle's vibrations were calculated. The search allows one vacancy, within 5.8 Å of the guest, and at most one host atom on a wrong site, so it leaves out clusters of vacancies. This is diffusion through the perfect lattice, while in a real film grain boundaries are often much faster.", "definitions": "The migration barrier is the highest saddle of the lowest path found on which the guest can travel without end, over the defect's lowest form. The pair has to travel as a whole, so the vacancy must also get round the guest, or leave it and come back. A binding energy is positive where the two attract. The activation energies are the highest saddle over the lone guest on its site, with and without the cost of making the vacancy, and hold at low temperature while few guests are paired. But where a vacancy costs less than the binding energy, most guests on these sites are paired in equilibrium, so the one with equilibrium vacancies counts from the pair, and equals the migration barrier. Clusters aren't allowed for. A guest that prefers another sort of site has to pay that difference too. A removed host atom goes to a reservoir at either of two limits. Each is where the host meets that pure element (hexagonal close-packed Ti; diamond-cubic Si) or, if that comes first, where the other element's vacancies cost nothing. Each method has its own limits, which are named as in r²SCAN. These are outer bounds, which ignore antisites, the host's other compounds and any that the guest would form. A relaxation volume is by how much the defect would swell the crystal at a fixed shape (which the bulk modulus also assumes), and directions are on the conventional cell's three axes.", "known_errors": "Against measurements, the main method's activation energies with equilibrium vacancies, taken at a pure element's chemical potential or midway between the two and not at these records' narrower limits, were 51% off on average (2.25 eV, and at worst 101% too high, for Mo in MoSi₂) for 10 cases in TiC, ZrC, NbC, NiAl, MoSi₂, TiSi₂, CoSi₂ and TiN, and 9 were too high. That misses our mark for the values. The other functionals erred alike. The cell's size and the search's limits explain a part. The rest, which wasn't tested, is probably that real samples are off stoichiometry, and diffuse by clusters of defects or along boundaries. So diffusion in a real film may be many decades faster. The barrier wasn't checked apart from the other terms. In tests, a final mesh 1.6 times as dense moved 9 barriers by 0.01 eV on average (0.4% of their size, and 0.03 eV at most), and 21 vacancies' formation energies by 0.03 eV on average (1.4% of their size, and 0.13 eV at most). Cells of twice the size moved 14 barriers by 0.09 eV on average (3.0% of their size, and 0.39 eV at most), and 12 vacancies' formation energies by 0.07 eV on average (2.3% of their size, and 0.29 eV at most). VASP in our DFT code's place moved 7 barriers by 0.01 eV on average (0.3% of their size, and 0.02 eV at most), and 4 vacancies' formation energies by 0.01 eV on average (0.3% of their size, and 0.02 eV at most). The search can miss a lower path or form. Of 53 routes that a test searched again, twice as hard and with other potentials, 4 ended with a saddle or a resting form over 0.1 eV lower, and 2 with one that much higher, by up to 23% of the barrier. Binding energies are less sure in proportion. The denser mesh moved 7 of them by 0.03 eV on average (9% of their size, and 0.06 eV at most), and the larger cells moved 10 by 0.04 eV (10%, and 0.14 eV at most).", "doubts": ["Some of these results are doubtful; see the notes after them."], "host": {"name": "TiSi₂", "structure": "the C54 phase", "space_group": "Fddd (70)", "r²SCAN lattice constants, Å": [4.779, 8.227, 8.523], "r²SCAN bulk modulus, GPa": 151, "supercell": "96 sites, at least 11.85 Å from their images", "formation energy, eV per atom": {"r²SCAN": -0.53, "PBEsol": -0.67, "RPBE": -0.52, "optB86b-vdW": -0.55}, "r²SCAN mean Bader charges, e": {"Ti": 1.25, "Si": -0.62}, "r²SCAN chemical potentials, in eV from the pure elements'": {"Ti-rich": {"Ti": 0.0, "Si": -0.79}, "Si-rich": {"Ti": -1.59, "Si": 0.0}}}, "values": {"migration barrier, eV": {"r²SCAN": 4.04, "PBEsol": 4.26, "RPBE": 3.82, "optB86b-vdW": 3.93}, "vacancy's formation energy, eV": {"against pure Ti": {"r²SCAN": 4.16, "PBEsol": 4.15, "RPBE": 3.81, "optB86b-vdW": 3.96}, "Ti-rich": {"r²SCAN": 4.16, "PBEsol": 4.15, "RPBE": 3.81, "optB86b-vdW": 3.96}, "Si-rich": {"r²SCAN": 2.57, "PBEsol": 2.14, "RPBE": 2.26, "optB86b-vdW": 2.3}}, "activation energy with equilibrium vacancies, eV": {"Ti-rich": {"r²SCAN": 7.71, "PBEsol": 7.95, "RPBE": 7.18, "optB86b-vdW": 7.45}, "Si-rich": {"r²SCAN": 6.13, "PBEsol": 5.94, "RPBE": 5.64, "optB86b-vdW": 5.8}}, "binding energy of the lowest pair, eV": {"r²SCAN": 0.49, "PBEsol": 0.46, "RPBE": 0.44, "optB86b-vdW": 0.44}, "activation energy at a fixed concentration of vacancies, eV": {"r²SCAN": 3.56, "PBEsol": 3.8, "RPBE": 3.38, "optB86b-vdW": 3.49}, "r²SCAN binding energy of a pair 4.78 Å apart, partly with the quicker settings, eV": 0.07, "the path's highest hop that moves the guest": {"in which": "the guest moves 2.5 Å and an atom of Si moves 1.1 Å", "its top over the lowest pair, eV": {"r²SCAN": 3.95, "PBEsol": 4.26, "RPBE": 3.73, "optB86b-vdW": 3.89}}, "directions": "That barrier is for travel along [1 -1 0] or any equivalent. A vacancy that goes further than 5.8 Å from the guest wasn't tried, and might open more directions at that barrier.", "migration barrier in all three dimensions (an upper bound), eV": {"r²SCAN": 4.4, "PBEsol": 4.39, "RPBE": 4.06, "optB86b-vdW": 4.21}, "agreement": "r²SCAN, PBEsol, RPBE and optB86b-vdW put the migration barrier from 3.82 to 4.26 eV, a spread of 11% of r²SCAN's value."}, "rates": {"about": "Each is log₁₀ of a rate in s⁻¹, as ν exp(−E/kT) with that functional's energy. ν is 6.2 THz, the frequency in a sine-shaped well of the limiting hop's r²SCAN height, length and mass. That leaves out the entropy and the number of equivalent hops, which can add two or more decades, and an error of 0.1 eV is 0.75 decades at 400 °C.", "one pair's passages over the highest saddle": {"100 °C": {"r²SCAN": -41.8, "PBEsol": -44.7, "RPBE": -38.8, "optB86b-vdW": -40.3}, "400 °C": {"r²SCAN": -17.5, "PBEsol": -19.1, "RPBE": -15.8, "optB86b-vdW": -16.7}, "800 °C": {"r²SCAN": -6.2, "PBEsol": -7.2, "RPBE": -5.1, "optB86b-vdW": -5.7}}}, "the lowest form, in r²SCAN": {"form": "The guest is on a site of Ti, 0.02 Å from its centre. Empty site: Ti (3.2 Å from the guest).", "guest's nearest atoms' distances, Å": {"Si": [2.51, 2.54, 2.55, 2.55, 2.7, 2.78, 2.81, 2.81, 2.82, 2.88], "Ti": [3.19, 3.21, 3.24]}, "guest's Bader charge, e": -1.34, "guest's Bader volume, Å³": 20.8, "guest's moment, μB": 0.0, "relaxation volume, Å³": -8.8, "atoms around the guest (x y z from it, Å)": "Si -1.20 -0.74 -2.07; Si 1.22 -0.76 2.10; Si 1.20 0.81 -2.09; Si -1.20 0.78 2.11; Si 0.09 -2.69 -0.07; Si 2.37 -1.46 -0.09; Si 2.43 1.40 0.04; Si -2.45 -1.36 0.05; Si -2.45 1.41 -0.02; Si 0.00 2.88 0.01; Ti -1.18 -2.06 2.13; Ti -1.19 2.09 -2.12; Ti 1.18 2.10 2.15"}, "the highest saddle, in r²SCAN": {"on a hop in which": "an atom of Ti moves 3.24 Å", "guest's nearest atoms' distances, Å": {"Si": [2.46, 2.48, 2.51, 2.59, 2.59, 2.7, 2.72, 2.78, 2.85], "Ti": [3.1, 3.14]}, "guest's Bader charge, e": -1.5, "guest's Bader volume, Å³": 20.8, "guest's moment, μB": 0.0, "relaxation volume, Å³": 2.2, "atoms around the guest (x y z from it, Å)": "Si 0.07 2.46 -0.05; Si -1.17 -0.68 -2.07; Si -1.08 0.82 2.11; Si 1.36 0.90 -2.01; Si 1.33 -0.64 2.13; Si -2.36 -1.30 0.06; Si 0.11 -2.72 0.03; Si -2.36 1.47 -0.05; Si 2.56 -1.25 0.00; Ti -1.07 -1.95 2.16; Ti 1.30 -1.96 -2.08; Ti -1.09 2.16 -2.18; Si 2.67 1.86 0.20"}, "path": {"about": "Energies here are r²SCAN's with the quicker settings, over form A, which is the lowest with the final ones. These hops can be repeated without end, and each round advances the guest by 2.38 Å along [1 -1 0] on average.", "forms": {"A": {"energy, eV": 0.0, "form": "The guest is on a site of Ti, 0.02 Å from its centre. Empty site: Ti (3.2 Å from the guest)."}, "B": {"energy, eV": 0.35, "form": "The guest is on a site of Ti, 0.06 Å from its centre. Empty site: Ti (4.8 Å from the guest)."}, "C": {"energy, eV": 3.45, "form": "The guest lies off the sites, 1.51 Å from the nearest. Empty or shared sites: Si (1.5 Å from the guest), Si (1.5 Å from the guest), Ti (2.4 Å from the guest), Ti (2.5 Å from the guest). An atom of Si lies off the sites, 2.25 Å from the guest. An atom of Si lies off the sites, 2.25 Å from the guest."}}, "hops": [{"from": "A", "to": "B", "in which": "an atom of Ti moves 3.24 Å", "top, eV": 3.96}, {"from": "B", "to": "C", "in which": "the guest moves 2.5 Å and an atom of Si moves 1.1 Å", "top, eV": 3.91}, {"from": "C", "to": "B", "in which": "the guest moves 2.5 Å and an atom of Si moves 1.1 Å", "top, eV": 3.91}, {"from": "B", "to": "A", "in which": "an atom of Ti moves 3.24 Å", "top, eV": 3.96}, {"from": "A", "to": "A", "in which": "the guest moves 3.15 Å", "top, eV": 3.57}]}, "notes_on_the_results": {"doubts": ["A host atom's hop limits the path, and atoms can take wrong sites well under its top. Cycles with two host atoms on wrong sites weren't tried, so the barrier is an upper bound."]}, "run_times": ["r²SCAN relaxation of the perfect supercell, in our DFT code (96 atoms): 31 s on 16 vCPUs (AMD EPYC).", "r²SCAN single points at the full cutoff, on the fine mesh with a search for lower electronic states, and on the coarse mesh, in our DFT code, 9 runs (95 to 96 atoms): 632 to 1,650 s each on 16 vCPUs (AMD EPYC, Intel Xeon).", "single points in PBEsol, RPBE, optB86b-vdW, in our DFT code, 4 runs (95 to 96 atoms): 108 to 790 s each on 8 vCPUs (AMD EPYC, AMD EPYC 9755, Intel Xeon).", "relaxations of a reference crystal or molecule in each functional, in our DFT code, 8 runs (1 to 8 atoms): 8 to 185 s each on 8 vCPUs (AMD EPYC, Intel Xeon).", "a search for forms and paths with the learned potential PET-OMat-S 1.0, which only proposes structures (95 atoms): 765 s on 8 vCPUs (Intel Xeon).", "a stretch of the search for the lowest path, which is many r²SCAN relaxations and elastic bands, in our DFT code, 5 runs (95 atoms): 760 to 3,573 s each on 16 vCPUs (AMD EPYC, Intel Xeon).", "a search for single sites' forms with the learned potential PET-OMat-S 1.0, which only proposes structures, 2 runs (95 to 96 atoms): 69 to 209 s each on 4 vCPUs (AMD EPYC, Intel Xeon).", "r²SCAN relaxations of one site, in our DFT code, 2 runs (95 to 96 atoms): 107 to 219 s each on 8 vCPUs (AMD EPYC, Intel Xeon)."]}